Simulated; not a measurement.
{"title": "A matched pair for the selective deposition of HfO₂: Hf(OiPr)₄, with BuSH as the inhibitor, on W(110) and on Si₃N₄", "precursor": "Hf(OiPr)₄ [tetraisopropoxohafnium]", "inhibitor": "BuSH [butanethiol]", "co-reactant": "H₂O [water]", "series": ["Selective deposition: each precursor, after BuSH [butanethiol], on two surfaces. The first is bare W(110), and the second is amorphous Si₃N₄ with 4.3 NH₂ and 4.3 NH per nm²", "Selective deposition: Hf(OiPr)₄ [tetraisopropoxohafnium], after each inhibitor, on two surfaces. The first is bare W(110), and the second is amorphous Si₃N₄ with 4.3 NH₂ and 4.3 NH per nm²"], "method": "Plane-wave PAW DFT, on periodic slabs. Learned potentials quenched any glass and proposed the poses and paths, and r²SCAN+rVV10 refined the lowest, so it gives the structures, bond lengths and charges. The other functionals' energies are single points on those structures, with hybrids only where the slab has a gap. A lower pose or path may exist, and only a few sorts of first reaction were searched. On a layer those were up to three sorts at what is left of the surface, and one attack on the inhibitor.", "known_errors": "Such calculations failed our test of whether they predict a measured selectivity. A kinetic rule, which we fixed beforehand, turned their energies into a call of growth on one surface, on the other, or with no selectivity. It was right for 22 of 50 published cases (44%), where always saying “no selectivity” is right for 25. Of the 25 selective cases it got 6 and had 3 backwards, and it called 9 of the other 25 selective. Where all the functionals agreed it was right for 19 of 38. On 24 further cases it got 11, as does that same guess. This tests the slabs, the energies and that rule together, and says nothing of any one energy's accuracy. The simpler comparisons of rates that are given here weren't tested themselves, and neither they nor the methods' agreement should be read as a forecast of whether or where a film grows. Each surface is one small, ideal patch, which is taken to stay as it is. A rate is that of the most reactive site that was found, however scarce, so a face with few such sites can seem as reactive as one with many. Steps, grain boundaries, dirt, later reactions, the precursor's decomposition in the gas and the growth of nuclei are left out, so a ratio of first steps' rates isn't a film's selectivity. This method's transition states missed our check against measurements: r²SCAN+rVV10 put 18 of 19, mostly of small molecules on silicon and metals, lower against the gas than experiments do, and was off by 0.38 eV on average (76% of their mean size, or 3.7 decades in a rate at 250 °C), and rev-vdW-DF2 by 0.30 eV (59%). A second check judged r²SCAN+rVV10's mean errors by pass marks that we fixed beforehand. Its measurements are mostly of small molecules, and its desorptions mostly of weakly bound ones, near 200 K. The 55 free-energy barriers to desorption from metals were 22% off, mostly too high, which passes, but is no better than guessing one value for all (rev-vdW-DF2 was 30% off, mostly too low, and misses). Without Au and Ag r²SCAN+rVV10's error is 32%, which would miss. The 31 on bare oxides and graphite were 18% off, which passes (rev-vdW-DF2 was 29% off, and misses). The 20 prefactors of desorption were 1.5 decades off, mostly too high, which only just passes, but is no better than guessing one value for all. The 16 free-energy barriers to a first reaction on metals were 26% off, mostly too low, which misses (rev-vdW-DF2 was 26% off, mostly too low, and misses). The 14 free-energy barriers to a layer's decomposition on metals were 51% off, mostly too high, which misses, and is no better than guessing one value for all (rev-vdW-DF2 was 50% off, and misses). The worst was four times too high, in a perfect layer that left its fragments no free site, and 3 more layers gave no value. The 10 chances that a precursor reacts at a collision were 4.2 decades off, too high in 8, which misses, and is no better than guessing one value for all (rev-vdW-DF2 was 4.0 decades off, too high in 8, and misses). About half of those references are our estimates from the dose that saturates a face, whereas the calculation is for its best site. The 12 chances that H₂ or CH₄ reacts at a collision with a metal were 1.6 decades off, too high in 12, which passes (rev-vdW-DF2 was 1.0 decades off, too high in 10, and passes). The 43 full layers' densities were 27% off, which misses. On metals the outcome was right for 42 of 43 molecules that react on heating, and 18 of 27 that leave whole, which misses. Another 5 of its slowest cases hadn't ended. No rate was checked for a precursor of Mo, Ru or Hf, on a native oxide, or for any precursor on a layer. The Si₃N₄ slab isn't in its lowest form. The values here count from the slab as it was prepared, unless they say otherwise.", "definitions": "Energies are electronic ones, in eV, with no zero-point term. A binding energy, a top and a reaction energy count from the surface and the molecule apart, and are negative where they lie lower. A reaction's top is its highest saddle, or what stands in for one, and its products may lie higher still. Its barrier is that top above the whole molecule's bound state, as it's given. No barrier was searched between that state and the gas or a path's start, so the desorption barrier is taken as the binding's size. A reaction's values are those of the site where its path was followed, and its product may lie lower at another. A table of the fastest reaction's rates takes each method's own fastest at each temperature. But on a layer each reaction's way in from the gas was followed too, and gives the top where it's the harder step. A layer's loss counts from the intact layer, with any co-reactant apart. It's that of one of the better-held molecules, so a weaker one may go sooner, and the last ones later. A method that has no value for it is given r²SCAN+rVV10's in the fates. Those and the uptakes are a freshly dosed layer's, before any co-reactant. A star marks what is bound to the surface, and ·H a molecule or ligand that has taken up a hydrogen.", "rates": {"about": "Rates are by transition-state theory, from each named method's energies on r²SCAN+rVV10's structures, with a value for each temperature. The spread is the range of the methods' logarithms. rev-vdW-DF2 and optB88-vdW are close kin, so their agreement shows little. Gases are ideal, with their translation, rigid rotation, symmetry number and spin. Calculated vibrations are r²SCAN+rVV10's harmonic ones, of the whole molecule and of the surface's light atoms that it engages. A small imaginary one counts as real, and any under 50 cm⁻¹ is raised to that. Estimated vibrations come from a rule of ours, which turns a gas's rigid motions into soft vibrations and is fitted to calculated ones, so their prefactors are only typical ones. On 919 calculated states, most of them outside that fit, it misses the free energy's thermal part by 12% on average (about 13-fold in a rate at 280 °C), and by far more with bulky ligands, so it's shifted to match a like calculated state where there is one. For a bulky precursor that is bonded or reacting on an insulator's layer, that shift instead comes from fits of ours to how tightly its structure is held, made on about 4,000 calculated states. With each face left out in turn, they miss those states' thermal part by 5% on average (about threefold in a rate at 250 °C). They're less sure in the most crowded states, and at a top that is no saddle. On a conductor's layer the same fits are used, and are less sure, since they were made on insulators. They're corrected there by half of their mean miss on the clean face, for that precursor or else for others. Every site is taken to cover 0.2 nm², to match the calculated one, to ignore its neighbours and to trap each molecule that strikes it while it's empty. Desorption follows from that by detailed balance. “At once” marks a constant over kT/h, about 10¹³ s⁻¹, where this theory fails and no spread is given. A reaction's rate is how fast an unreacted site is converted for good, if that were its only reaction. A product can fall back until its by-product leaves, or until a further step uses it up, which is assumed to take a second. Only the time that a site spends unreacted is counted, so a rate can exceed that step's. A reaction with no barrier, whose product lies below the bound molecule, is taken straight from the gas, with no wait as that molecule, so its rate is an upper limit. A layer's group that leaves as a molecule counts as lost only once it's in the gas. An H atom that splits off an arriving molecule on a metal is assumed not to return. The rate includes the wait for a molecule, so it can't exceed the collisions, and methods that all reach that limit may still differ on the barrier. Tunnelling, other conformers and a weakly bound molecule's free gliding are left out, so the spread isn't the whole error. These are single steps on an ideal face, and not rates of growth.", "celsius": [150, 250, 350], "pressures_Pa": {"precursor": 10, "inhibitor": 100, "co-reactant": 100}}, "surfaces": {"W(110)": {"is": "bare W(110)", "work_function_eV": {"r²SCAN+rVV10": 4.99}}, "Si₃N₄": {"is": "amorphous Si₃N₄ with 4.3 NH₂ and 4.3 NH per nm²", "note": "This is one patch of 1.2 nm² of one glass, whose sites differ from each other and from other patches'. Its top has tetrahedra that share an edge, which may be unusually reactive.", "slab's_band_edges_from_the_vacuum_eV": {"r²SCAN+rVV10": {"highest_filled": -4.53, "lowest_empty": -0.76}, "HSE06-D3(BJ)": {"highest_filled": -5.15, "lowest_empty": -0.75}}}}, "precursor_on_the_clean_surfaces": {"W(110)": {"cell": "1.48 nm², 84 atoms before the gas, 3×3 k-points and 540 eV", "whole_molecule": {"held_by": "4 bonds between its Hf and the face's W and 3 bonds between its O and the face's W", "shortest_distances_Å": {"its Hf to the face's W": 2.79, "its O to the face's W": 2.07}, "its_most_stretched_bond": "Hf–O, by 13%", "bader_charge_of_the_bound_molecule_e": -0.53, "binding_energy_eV": {"r²SCAN+rVV10": -4.01, "rev-vdW-DF2": -3.39, "optB88-vdW": -3.57, "spread": "0.62 eV (15%)"}, "vibrations": "calculated", "desorption": {"log10_prefactor_per_second_at_250_C": 23.0, "log10_rate_constant_per_second": {"r²SCAN+rVV10": [-24.8, -15.6, -9.5], "rev-vdW-DF2": [-17.4, -9.7, -4.5], "optB88-vdW": [-19.6, -11.4, -5.9], "spread": [7.4, 5.9, 5.0]}}}, "fastest_reaction_by_r²SCAN+rVV10_at_250_C": {"equation": "Hf(OiPr)₄ → C₁₂H₂₇HfO₄* + H*, by C–H scission", "sort": "scission of one of its C–H bonds", "lengths_at_its_top_Å": {"C–H, parting": 1.47}, "bader_charge_of_the_gas's_atoms_at_its_end_e": -1.52, "reaction_energy_eV": {"r²SCAN+rVV10": -4.68, "rev-vdW-DF2": -3.93, "optB88-vdW": -4.0, "spread": "0.75 eV (16%)"}, "vibrations": "calculated and estimated", "log10_prefactor_per_second_at_250_C": 12.7}, "other_reactions": [{"equation": "Hf(OiPr)₄ → Hf(OiPr)₃* + OiPr*", "doubts": ["Some of these results are doubtful; see the notes after them."], "r²SCAN+rVV10": {"reaction_energy_eV": -3.89}, "notes_on_the_results": {"doubts": ["At 250 °C its product mostly falls back.", "A path with a saddle 0.23 eV lower was passed over, for its poorer product or its other stages.", "Its reaction energy is that of a lower form of the product, to which no way was calculated."]}}]}, "Si₃N₄": {"cell": "2.33 nm², 210 atoms before the gas, 1×1 k-points and 540 eV", "whole_molecule": {"held_by": "1 bond between its O and the face's Si, 2 bonds between its Hf and the face's N and 1 hydrogen bond between its O and the face's H", "shortest_distances_Å": {"its O to the face's Si": 1.83, "its Hf to the face's N": 2.28, "its O to the face's H": 2.21}, "its_most_stretched_bond": "Hf–O, by 18%", "bader_charge_of_the_bound_molecule_e": -0.16, "binding_energy_eV": {"r²SCAN+rVV10": -2.09, "rev-vdW-DF2": -1.73, "optB88-vdW": -2.18, "HSE06-D3(BJ)": -2.15, "ωB97M-V": -2.31, "spread": "0.58 eV (28%)"}, "vibrations": "calculated", "desorption": {"log10_prefactor_per_second_at_250_C": 23.4, "log10_rate_constant_per_second": {"r²SCAN+rVV10": [-0.1, 4.4, 7.4], "rev-vdW-DF2": [4.2, 7.9, 10.4], "optB88-vdW": [-1.2, 3.6, 6.7], "HSE06-D3(BJ)": [-0.8, 3.9, 7.0], "ωB97M-V": [-2.8, 2.3, 5.7], "spread": [7.0, 5.6, 4.7]}}}, "fastest_reaction_by_r²SCAN+rVV10_at_250_C": {"equation": "N–H* + Hf(OiPr)₄ → N–Hf(OiPr)₃* + iPrOH", "sort": "exchange of its OiPr with the face's N–H", "lengths_at_its_top_Å": {"N–H, parting": 1.36, "H–O, forming": 1.16, "Hf–N, forming": 2.28}, "reaction_energy_with_the_by_product_in_the_gas_eV": {"r²SCAN+rVV10": -0.59, "rev-vdW-DF2": -0.42, "optB88-vdW": -0.68, "HSE06-D3(BJ)": -0.76, "ωB97M-V": -0.69, "spread": "0.34 eV (58%)"}, "desorption_barrier_of_the_by_product_eV": {"r²SCAN+rVV10": 0.69, "rev-vdW-DF2": 0.52, "optB88-vdW": 0.68, "HSE06-D3(BJ)": 0.57, "ωB97M-V": 0.71, "spread": "0.19 eV (28%)"}, "vibrations": "calculated", "log10_prefactor_per_second_at_250_C": 13.4}}}, "inhibitor_on_the_clean_surfaces": {"W(110)": {"cell": "1.13 nm², 64 atoms before the gas, 3×3 k-points and 510 eV", "whole_molecule": {"held_by": "2 bonds between its S and the face's W", "shortest_distances_Å": {"its S to the face's W": 2.42}, "bader_charge_of_the_bound_molecule_e": -0.22, "binding_energy_eV": {"r²SCAN+rVV10": -2.16, "rev-vdW-DF2": -1.87, "optB88-vdW": -1.83, "spread": "0.33 eV (15%)"}, "vibrations": "calculated", "desorption": {"log10_prefactor_per_second_at_250_C": 18.3, "log10_rate_constant_per_second": {"r²SCAN+rVV10": [-6.5, -1.8, 1.4], "rev-vdW-DF2": [-3.0, 1.1, 3.8], "optB88-vdW": [-2.5, 1.5, 4.2], "spread": [4.0, 3.3, 2.8]}}}, "fastest_reaction_by_r²SCAN+rVV10_at_250_C": {"equation": "BuSH → SBu* + H*, by S–H scission", "doubts": ["Some of these results are doubtful; see the notes after them."], "sort": "scission of its S–H bond", "bader_charge_of_the_gas's_atoms_at_its_end_e": -1.09, "vibrations": "calculated", "notes_on_the_results": {"doubts": ["No barrier was found on the path to its product, so its rate is an upper limit."]}}, "other_reactions": [{"equation": "BuSH → C₄H₉* + S* + H*, in which further bonds part too", "doubts": ["Some of these results are doubtful; see the notes after them."], "notes_on_the_results": {"doubts": ["Bonds other than its own changed too, and the energies include that.", "A path with a saddle 0.62 eV lower was passed over, for its poorer product or its other stages.", "Its reaction energy is that of a lower form of the product, to which no way was calculated."]}}]}, "Si₃N₄": {"cell": "1.16 nm², 105 atoms before the gas, 1×1 k-points and 510 eV", "whole_molecule": {"held_by": "1 hydrogen bond between its H and the face's N and 1 hydrogen bond between its S and the face's H", "shortest_distances_Å": {"its H to the face's N": 2.03, "its S to the face's H": 2.5}, "bader_charge_of_the_bound_molecule_e": -0.04, "binding_energy_eV": {"r²SCAN+rVV10": -0.77, "rev-vdW-DF2": -0.71, "optB88-vdW": -0.87, "HSE06-D3(BJ)": -0.88, "ωB97M-V": -0.77, "spread": "0.17 eV (22%)"}, "vibrations": "calculated", "desorption": {"log10_prefactor_per_second_at_250_C": 17.4, "log10_rate_constant_per_second": {"r²SCAN+rVV10": [9.4, 10.9, 11.9], "rev-vdW-DF2": [10.1, 11.5, 12.4], "optB88-vdW": [8.2, 9.9, 11.1], "HSE06-D3(BJ)": [8.0, 9.8, 11.0], "ωB97M-V": [9.4, 10.9, 11.9], "spread": [2.1, 1.7, 1.4]}}}, "fastest_reaction_by_r²SCAN+rVV10_at_250_C": {"equation": "NH₂* + BuSH → SBu* + NH₃", "sort": "condensation of its S–H with the face's N–H group", "lengths_at_its_top_Å": {"S–H, parting": 2.42, "H–N, forming": 1.02, "Si–S, forming": 2.84}, "reaction_energy_with_the_by_product_in_the_gas_eV": {"r²SCAN+rVV10": -0.19, "rev-vdW-DF2": -0.22, "optB88-vdW": -0.29, "HSE06-D3(BJ)": -0.34, "ωB97M-V": -0.2, "spread": "0.15 eV (79%)"}, "the_same_with_the_product_settled_to_a_lower_form_which_the_rates_do_not_use_eV": {"r²SCAN+rVV10": -0.32, "rev-vdW-DF2": -0.33, "optB88-vdW": -0.42, "HSE06-D3(BJ)": -0.46, "ωB97M-V": -0.36, "spread": "0.14 eV (44%)"}, "desorption_barrier_of_the_by_product_eV": {"r²SCAN+rVV10": 0.54, "rev-vdW-DF2": 0.51, "optB88-vdW": 0.57, "HSE06-D3(BJ)": 0.56, "ωB97M-V": 0.55, "spread": "0.06 eV (11%)"}, "vibrations": "calculated", "log10_prefactor_per_second_at_250_C": 11.6}, "other_reactions": [{"equation": "BuSH → SBu* + H*, by S–H scission, opening one of the face's Si–N bonds", "notes_on_the_results": {"doubts": ["At 250 °C its product mostly falls back."]}}]}}, "inhibitor_layers": {"W(110)": {"form": "a layer of C₄H₉S from BuSH, held by S–W bonds (BuSH → C₄H₉S* + ½ H₂)", "molecules_in_the_cell": 9, "molecules_per_nm2": 6.1, "height_Å": 8.1, "bonds_to_the_face": {"S–W": {"for_each_molecule": 2.9, "mean_Å": 2.48}}, "share_of_the_face_hidden_from_above": 0.99, "widest_opening_from_above_Å": 0.4, "widest_opening_with_one_missing_Å": 3.0, "energy_of_adding_the_first_eV": {"r²SCAN+rVV10": -2.84, "rev-vdW-DF2": -2.58, "optB88-vdW": -2.56, "spread": "0.28 eV (10%)"}, "loss_by_heat": {"equation": "C₄H₉S* → C₄H₉* + S*", "doubts": ["Some of these results are doubtful; see the notes after them."], "vibrations": "calculated and estimated", "notes_on_the_results": {"doubts": ["By r²SCAN+rVV10 at 250 °C its product mostly falls back, so its rate of crossing is an upper limit on its decomposing by this path.", "In C₄H₉S* → C₄H₉* + S* nothing was followed to the gas. Its products were reached by no joined path, and may still lie far above their lowest places. So the molecule may decompose nearly as fast as it crosses that top.", "Its reaction energy is that of a lower form of the product, to which no way was calculated.", "The layer is crowded, in that its weakest molecule gains 0.6 eV less than a lone one in r²SCAN+rVV10. Any one molecule's loss can relieve that, so a fast loss may only thin the layer."]}}, "loss_by_H₂O": {"equation": "C₄H₉S* + H₂O → BuSH + OH*", "doubts": ["Some of these results are doubtful; see the notes after them."], "note": "In r²SCAN+rVV10 its top is crossed far faster than this, and the rate is set by the escape of what leaves.", "vibrations": "calculated", "notes_on_the_results": {"doubts": ["This is of H₂O's binding. The face has rearranged under the bound molecule, in that 1 of its W–S bonds parted. The binding includes that, and no barrier to it was searched for.", "The layer is crowded, in that its weakest molecule gains 0.6 eV less than a lone one in r²SCAN+rVV10. Any one molecule's loss can relieve that, so a fast loss may only thin the layer."]}}}, "Si₃N₄": {"height_Å": 4.0, "bonds_to_the_face": {"S–Si": {"for_each_molecule": 1.0, "mean_Å": 2.16}}, "share_of_the_face_hidden_from_above": 0.75, "widest_opening_with_one_missing_Å": 5.9, "face's_protons_left_in_the_cell": {"N–H": 9}, "energy_of_adding_the_first_eV": {"r²SCAN+rVV10": -0.42, "rev-vdW-DF2": -0.42, "optB88-vdW": -0.54, "HSE06-D3(BJ)": -0.61, "ωB97M-V": -0.45, "spread": "0.19 eV (45%)"}, "notes_on_the_results": {"doubts": ["By r²SCAN+rVV10 this form wouldn't be taken up in 100 s at 100 Pa and then stay for a second, between 100 and 300 °C, so the layer may not form."]}}}, "precursor_on_a_full_layer": {"W(110)": {"note": "These take the layer as given, though r²SCAN+rVV10 doesn't show it to stay at 150 or 250 or 350 °C.", "cell": "1.48 nm², with 210 atoms in the slab and its layer, 2×2 k-points and a cutoff of 540 eV", "whole_molecule": {"held_by": "no bond or hydrogen bond, going by distances", "shortest_distances_Å": {"its O to an inhibitor's H": 2.43}, "height_of_its_Hf_above_the_undisturbed_layer's_highest_heavy_atom_Å": 3.7, "bader_charge_of_the_bound_molecule_e": 0.0, "binding_energy_eV": {"r²SCAN+rVV10": -0.72, "rev-vdW-DF2": -0.64, "optB88-vdW": -1.01, "spread": "0.37 eV (51%)"}, "vibrations": "estimated", "desorption": {"log10_rate_constant_per_second": {"r²SCAN+rVV10": [12.6, "at once", "at once"], "rev-vdW-DF2": ["at once", "at once", "at once"], "optB88-vdW": [9.1, 11.2, 12.6]}}}}, "Si₃N₄": "It wasn't calculated, since this layer isn't shown to stay at any of these temperatures, by any of the methods."}, "precursor_on_a_layer_with_one_molecule_missing": {"W(110)": {"note": "These take the layer as given, though r²SCAN+rVV10 doesn't show it to stay at 150 or 250 or 350 °C.", "cell": "1.48 nm², with 196 atoms in the slab and its layer, 2×2 k-points and a cutoff of 540 eV", "whole_molecule": {"held_by": "no bond or hydrogen bond, going by distances", "shortest_distances_Å": {"its H to an inhibitor's H": 2.1}, "height_of_its_Hf_above_the_undisturbed_layer's_highest_heavy_atom_Å": 3.7, "bader_charge_of_the_bound_molecule_e": 0.0, "binding_energy_eV": {"r²SCAN+rVV10": -0.75, "rev-vdW-DF2": -0.65, "optB88-vdW": -1.05, "spread": "0.40 eV (53%)"}, "vibrations": "estimated", "desorption": {"log10_rate_constant_per_second": {"r²SCAN+rVV10": [12.3, "at once", "at once"], "rev-vdW-DF2": ["at once", "at once", "at once"], "optB88-vdW": [8.7, 10.9, 12.3]}}}, "fastest_reaction_by_r²SCAN+rVV10_at_250_C": {"equation": "Hf(OiPr)₄ → C₁₂H₂₇HfO₄* + H*, by C–H scission", "doubts": ["Some of these results are doubtful; see the notes after them."], "sort": "scission of one of its C–H bonds", "lengths_at_its_top_Å": {"C–H, parting": 1.64}, "reaction_energy_eV": {"r²SCAN+rVV10": 0.11, "rev-vdW-DF2": 0.58, "optB88-vdW": 0.04, "spread": "0.54 eV (491%)"}, "vibrations": "estimated", "log10_prefactor_per_second_at_250_C": 8.5, "notes_on_the_results": {"doubts": ["By r²SCAN+rVV10 at 250 °C its H could return within a second, so its rate holds only if that H is carried off.", "The search met a form of the layer that lies 0.20 eV below the one that it was given, and its energies count from that."]}}, "notes_on_the_results": {"doubts": ["The search met a form of the layer that lies 0.20 eV below the one that it was given, and its energies count from that."]}}, "Si₃N₄": "It wasn't calculated, since this layer isn't shown to stay at any of these temperatures, by any of the methods."}, "comparison": {"about": "These are calculated steps on ideal slabs, and no forecast of whether or where a film grows, even where the methods agree. A rule that we built on such steps called 22 of 50 published cases of selective deposition rightly (44%), where always saying “no selectivity” gets 25. What follows comes from the same states as the rates above. The precursor's uptake is how often an empty site gains it for at least a second. Where the bound molecule stays that long, every collision is assumed to count, less any that a calculated saddle before that state turns back. Otherwise it's the collisions times the chance of its likeliest reaction that leaves its central atom there. It has a range where a product can fall back or carry that atom off, or where the whole molecule, if it ignored its neighbours, would fill most sites but leaves within a second, as the further step that uses that state up takes a second or no time. Where r²SCAN+rVV10 has a by-product leave within that second, its calculated exit is the further step, and gives no range. By our own criterion the inhibitor stays where a lone molecule takes the layer's form within 100 s at 100 Pa, and then can't return to the gas within a second. A form that loses an H to a metal, or an acidic one to a bare metallic nitride's N or a metal's adsorbed O (whose hop to the metal is assumed), stays instead unless it's over 0.2 eV uphill in free energy, with that H adsorbed or gone as H₂ at 0.1 Pa, and always where we lack the H's energy. The layer is then taken to be complete, unless heat removes one of its molecules, or takes one over the top of a scission on a metal (other than a β hydrogen's), within a second, which may only thin it, and the precursor then has no rate. Nor has it where a form that wouldn't last crosses such a top, or loses one of two fragments other than H, sooner than it returns to the gas. Otherwise, where no form stays the surface is taken to be clean, though a few molecules may still break there, and where only another form does, whose layer wasn't calculated, the precursor has no rate. A layer is full by our own cut-off on what a further molecule gains, and a missing molecule's site is as it was before the inhibitor came. Further bonds, cross-links and reactions of a molecule's leftover ligands are left out, and only a few sorts of loss were searched. A form that has given off a by-product is assumed not to return, though on a hydroxylated oxide it might, by taking a neighbouring OH's proton.", "the_inhibitor's_fate": {"W(110)": {"r²SCAN+rVV10": ["thins or decomposes", "thins or decomposes", "thins or decomposes"], "rev-vdW-DF2": ["thins or decomposes", "thins or decomposes", "thins or decomposes"], "optB88-vdW": ["thins or decomposes", "thins or decomposes", "thins or decomposes"]}, "Si₃N₄": {"r²SCAN+rVV10": ["reacts too slowly to stay", "reacts too slowly to stay", "reacts too slowly to stay"], "rev-vdW-DF2": ["reacts too slowly to stay", "reacts too slowly to stay", "reacts too slowly to stay"], "optB88-vdW": ["reacts too slowly to stay", "reacts too slowly to stay", "reacts too slowly to stay"], "HSE06-D3(BJ)": ["reacts too slowly to stay", "reacts too slowly to stay", "reacts too slowly to stay"], "ωB97M-V": ["reacts too slowly to stay", "reacts too slowly to stay", "reacts too slowly to stay"]}}, "log10_of_the_precursor's_uptake_on_W(110)_over_that_on_Si₃N₄": {"without the inhibitor": {"r²SCAN+rVV10": [0.0, 0.0, 0.5], "rev-vdW-DF2": [0.1, 1.6, 2.9], "optB88-vdW": [0.0, 0.0, 0.2], "spread": [0.1, 1.6, 2.7]}}, "at_250_C": {"without the inhibitor": "By r²SCAN+rVV10, on W(110) the precursor binds by 4.0 eV and stays, and is assumed to be taken up at every collision, which is an upper limit, as any barrier on its way in is left out. On Si₃N₄ the precursor is taken up by reacting (N–H* + Hf(OiPr)₄ → N–Hf(OiPr)₃* + iPrOH), at about 10^4 s⁻¹. Its calculated uptake is within tenfold on the two by r²SCAN+rVV10 and optB88-vdW, but at least tenfold faster on W(110) by rev-vdW-DF2. It's over 1 s⁻¹ on both by all 3 methods."}}, "run_times": {"about": "Measured hours of all the calculations that this pair draws on, most of which other records share. A card is a GPU.", "programs": ["dft", "dft", "PET-MAD-S 1.6.0", "dft-python", "simple-dftd3 1.7"], "r²SCAN+rVV10": {"core_hours": 3110.66}, "rev-vdW-DF2": {"core_hours": 256.7}, "optB88-vdW": {"core_hours": 256.31}, "HSE06-D3(BJ)": {"core_hours": 19.63, "card_hours": 0.08}, "ωB97M-V": {"core_hours": 116.33, "card_hours": 0.14}, "searches, and other runs": {"core_hours": 798.03, "card_hours": 0.27}}}